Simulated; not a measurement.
{"formula": "C7H6N2S", "space_group": "P2_1/m", "property": "band gap", "method": {"name": "HSE06, without phonons or spin–orbit coupling, but for the values that name the coupling", "program": "dft", "known_error": "In our tests on crystals of molecules or rare-gas atoms, HSE06's gap was 2 to 4.6 eV narrower than our G₀W₀'s and 3.8 narrower than one measured band gap, though 0.3 above one edge of absorption."}, "notes": ["HSE06's band edges were sought on its k-mesh, at points where the ground state's bands lie at or near their edges, and where its own levels pointed to a narrower gap. So a place that symmetry doesn't fix is usually taken from those bands, and is only rough.", "Coordinates of k are in the reciprocal axes of the conventional cell."], "values": {"band_gap_eV": 4.16, "gap_type": "indirect", "valence_top_at": "near k = (0.15, 0, −0.4)", "conduction_bottom_at": "zone-boundary point k = (0.5, 0, 0)", "least_direct_gap_eV": 4.21, "least_direct_gap_at": "near k = (0.21, 0, −0.35)", "band_gap_with_spin_orbit_eV": 4.16}, "structure": {"cell": {"a": 4.79, "b": 8.565, "c": 8.032, "beta": 92.68}, "sites": [["C", "2e", 0.1696, 0.25, 0.4717], ["C", "4f", 0.2123, 0.6685, 0.9328], ["C", "4f", 0.3713, 0.5829, 0.8243], ["C", "4f", 0.4661, 0.1681, 0.2811], ["H", "4f", 0.0871, 0.6086, 1.0216], ["H", "4f", 0.22, 0.0103, 0.4188], ["H", "4f", 0.3696, 0.0435, 0.8232], ["N", "4f", 0.2845, 0.1228, 0.4008], ["S", "2e", 0.9333, 0.25, 0.6209]], "relaxed_in": "r²SCAN+rVV10", "starting_structure": "a measured one from the Crystallography Open Database"}, "ground_state": {"method": "r²SCAN+rVV10", "program": "dft", "energy_above_hull_meV_per_atom": 147, "band_gap_eV": 3.46, "magnetic_order": "none"}, "notes_on_the_results": {"notes": ["Spin–orbit coupling doesn't change the gap in r²SCAN on this structure, and so is taken not to change HSE06's.", "The remaining notes are on the crystal's structure and ground state.", "Its volume ends 6% smaller than in the measured structure from which it began. The calculation leaves out thermal and zero-point expansion."]}, "run_times": {"this_property": ["HSE06 single point with band energies (32 atoms, 16 k-points, bands at 6 k-points): 16 s on 16 vCPUs (AMD EPYC).", "r²SCAN single point (32 atoms, 36 k-points): 11 s on 4 vCPUs (Intel Xeon).", "r²SCAN single point (32 atoms, 120 k-points): 11 s on 16 vCPUs (AMD EPYC).", "r²SCAN single point with band energies, 3 runs (32 atoms, 36 k-points): from 7 s (bands at 33 k-points) to 10 s (bands at 74 k-points) on 16 vCPUs (AMD EPYC), summing to 24 s.", "r²SCAN+SOC single point with band energies (32 atoms, 36 k-points, with a search for the band edges over many further k-points): 13 s on 16 vCPUs (AMD EPYC).", "Together these used 18 vCPU-minutes.", "Of these, the runs added for a study of the band edges with spin–orbit coupling (methods run: r²SCAN, r²SCAN+SOC) used 14 vCPU-minutes.", "A calculation may also rest on runs that weren't added for it."]}}